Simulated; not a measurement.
{"material": "amorphous Si₀.₇Hf₀.₃O₂ on monolayer WSe₂", "family": "amorphous insulators on monolayer channels", "design": {"channel": "WSe2", "host": "Si", "guest": "Hf", "share": 0.3, "nitrogen": 0}, "what": "one periodic stack of amorphous Si₀.₇Hf₀.₃O₂ and monolayer WSe₂, with two interfaces", "formula": "Hf13W12H8O90Se24Si30", "method": "A stack is periodic, with one perfect trigonal prismatic sheet of 12 formula units between the two faces of a film of the insulator. The film was melted and quenched alone by the learned potential PET-MAD, with every mass set to 25 u, and four hydrogens on each face, which extra anions balance (two H₂O in an oxide). Restraints kept it within 21 Å, the anions apart, and each hydrogen on an anion near its face. That potential, with D3's dispersion, laid the sheet on the film and set the stack's height. Then r²SCAN+rVV10 relaxed its atoms for up to about eight steps at Γ, and r²SCAN at one other k-point lined up the sheet and the film's middle by the potentials at their atoms. The insulator's edges are medians over 6 cells of the glass alone, which PET-MAD quenched and r²SCAN relaxed. They are from PBE0 with 1/ε∞ of exact exchange, in one snapshot of PET-MAD's zero-point and 300 K vibrations. The sheet is cut from the 2H crystal, as r²SCAN+rVV10 relaxes that. Its edges are the free sheet's in HSE06, each moved as spin–orbit coupling moves r²SCAN's. The code is our DFT code, but for the crystal, the spin–orbit shifts and the glass's ε∞, which are VASP's.", "check_against_measurements": {"summary": "This method failed its check, against 20 barriers for holes by photoemission on MoS₂ and WS₂ of one or more layers. A change of insulator was 1.31 eV off (root mean square), where 0.5 was allowed and predicting no change gives 1.28. The values were 1.0 eV off, and the worst, one each of TiO₂ and ZnO, 2.5 eV. Three changes of channel on silica were 0.95 eV off, against 0.57. Six conduction edges by internal photoemission were from 0.4 eV too low to 1.4 eV too high. These figures are from before hydrogen was tethered to the anions in the melt. The channel's gap, which the barrier for electrons subtracts, is unchecked, as are the density, the permittivity and the bonds.", "properties": {}}, "caveats": ["The barriers rest on the dipoles of the film's faces, which the potential and the assumed amount of hydrogen set, and the standard errors leave that out. The potential feels no long-range field, and nothing keeps a film unpolarised. So a stack's barriers are for the film's middle, between faces whose own can differ by 2 eV. An insulator that is grown on a sheet may meet it quite differently, and its screening of the sheet's gap isn't included.", "A stack has a gap if r²SCAN gives it over 0.3 eV at its one k-point. The others are averaged in, and the mean is unsound if they are the majority.", "By our own rule, a cell is partly crystallised if its cations' strongest Bragg peak is over half a perfect crystal's. Glassy ones have 0.15 to 0.4 of it, and some lie between.", "The hybrid's gaps of these glasses can miss those of real films by about 2 eV either way. Silica's is 9.9 eV against a measured 8.9 (Afanas'ev and Stesmans, 2000).", "The quick quench leaves defects in some films, such as molecules of water, or silicon with under four anions."], "against_photoemission": "This very pair wasn't compared. In the check's SiO₂ on multilayer WSe₂, the insulator's conduction edge over the channel's valence edge is 0.41 eV below one group's measured value. This design may miss by another amount.", "this_stack": {"electron_barrier_ev": 2.348, "hole_barrier_ev": 4.335, "r2scan_gap_at_one_k_point_ev": 2.306}, "mean_of_all_stacks": {"electron_barrier_ev": 1.979, "hole_barrier_ev": 4.705, "percent_with_a_gap": 100.0}, "partly_crystallised": false, "strongest_bragg_peak_of_the_cations": 0.19, "closest_pair_across_without_hydrogen": {"atoms": "Se–O", "angstrom": 3.15}, "hydrogens_on_no_anion": 0, "oxygens_with_two_or_more_hydrogens": 1, "silicons_with_under_four_anions": 0, "quench_ps": 13.8, "structure_from_learned_potential": {"lattice_angstrom": [[11.424, 0.0, 0.0], [-5.712, 9.894, 0.0], [0.0, 0.0, 28.884]], "sites_fractional": [["W", 0.1645, 0.6578, 0.0596], ["Se", 0.8315, 0.3256, 0.0025], ["Se", 0.8317, 0.3248, 0.1161], ["W", 0.3317, 0.9911, 0.0593], ["Se", 0.9979, 0.6581, 0.002], ["Se", 0.9977, 0.6582, 0.1173], ["W", 0.1643, 0.159, 0.0595], ["Se", 0.8305, 0.8245, 0.0022], ["Se", 0.8307, 0.8248, 0.1172], ["W", 0.3314, 0.4918, 0.0597], ["Se", 0.9971, 0.1576, 0.0021], ["Se", 0.9975, 0.1583, 0.117], ["W", 0.4973, 0.8241, 0.06], ["Se", 0.1651, 0.4916, 0.0018], ["Se", 0.1644, 0.4913, 0.1173], ["W", 0.4977, 0.3252, 0.0595], ["Se", 0.1634, 0.991, 0.0024], ["Se", 0.165, 0.9914, 0.1162], ["W", 0.6638, 0.6577, 0.0598], ["Se", 0.3308, 0.3249, 0.002], ["Se", 0.3309, 0.3247, 0.1172], ["W", 0.8304, 0.9911, 0.0597], ["Se", 0.4979, 0.6583, 0.0021], ["Se", 0.4976, 0.6578, 0.1177], ["W", 0.6635, 0.1571, 0.0593], ["Se", 0.3314, 0.8242, 0.002], ["Se", 0.3308, 0.825, 0.1173], ["W", 0.8308, 0.4927, 0.0597], ["Se", 0.4978, 0.1583, 0.0018], ["Se", 0.4975, 0.1579, 0.1168], ["W", 0.9965, 0.8235, 0.0596], ["Se", 0.6644, 0.492, 0.002], ["Se", 0.6639, 0.4911, 0.1173], ["W", 0.9993, 0.3253, 0.0593], ["Se", 0.6638, 0.9903, 0.0023], ["Se", 0.6642, 0.9919, 0.1173], ["O", 0.6938, 0.9972, 0.3624], ["O", 0.4951, 0.897, 0.8071], ["O", 0.9572, 0.1009, 0.5191], ["O", 0.8934, 0.8724, 0.578], ["O", 0.494, 0.908, 0.6475], ["O", 0.5976, 0.2092, 0.6721], ["Si", 0.4766, 0.6124, 0.7472], ["Hf", 0.3168, 0.7293, 0.7941], ["O", 0.6089, 0.4714, 0.2572], ["O", 0.3652, 0.4838, 0.7165], ["Si", 0.5945, 0.0733, 0.3612], ["O", 0.1583, 0.0298, 0.5934], ["O", 0.0291, 0.3285, 0.8058], ["O", 0.7179, 0.9166, 0.6732], ["Hf", 0.5552, 0.5472, 0.6153], ["O", 0.4172, 0.2372, 0.4446], ["O", 0.9512, 0.6297, 0.462], ["O", 0.25, 0.0644, 0.8059], ["O", 0.1447, 0.2613, 0.5769], ["O", 0.7702, 0.4029, 0.4973], ["O", 0.0423, 0.019, 0.2164], ["O", 0.5306, 0.7007, 0.6296], ["O", 0.1927, 0.1554, 0.7293], ["O", 0.7857, 0.46, 0.3084], ["O", 0.6612, 0.1958, 0.3237], ["O", 0.7623, 0.1613, 0.5005], ["Si", 0.8661, 0.7198, 0.5854], ["O", 0.1757, 0.9092, 0.5164], ["Si", 0.0615, 0.1605, 0.7147], ["Si", 0.6601, 0.6225, 0.4031], ["O", 0.5076, 0.7473, 0.7172], ["O", 0.4884, 0.1035, 0.839], ["O", 0.0039, 0.3718, 0.5048], ["O", 0.334, 0.9727, 0.4353], ["O", 0.3304, 0.6396, 0.3478], ["O", 0.3108, 0.3624, 0.5016], ["O", 0.9166, 0.9187, 0.4497], ["Si", 0.0032, 0.0736, 0.4672], ["O", 0.3901, 0.105, 0.7297], ["O", 0.9079, 0.4104, 0.7597], ["O", 0.2024, 0.7688, 0.3173], ["Hf", 0.7615, 0.2662, 0.6361], ["Si", 0.5503, 0.2039, 0.7246], ["O", 0.6199, 0.1377, 0.7582], ["Si", 0.3121, 0.1495, 0.3091], ["O", 0.0569, 0.5122, 0.3472], ["Si", 0.9033, 0.5998, 0.6761], ["O", 0.3332, 0.1616, 0.5295], ["Si", 0.221, 0.4683, 0.7028], ["O", 0.5961, 0.483, 0.6713], ["O", 0.6968, 0.2624, 0.5721], ["O", 0.5395, 0.1505, 0.495], ["Hf", 0.7198, 0.5998, 0.3034], ["O", 0.8411, 0.127, 0.6119], ["O", 0.2535, 0.8853, 0.6575], ["O", 0.8538, 0.024, 0.2888], ["O", 0.418, 0.1882, 0.2672], ["O", 0.5933, 0.3512, 0.7454], ["O", 0.9413, 0.1023, 0.7513], ["Hf", 0.0103, 0.0694, 0.5905], ["O", 0.0782, 0.877, 0.3968], ["Si", 0.3096, 0.2274, 0.4839], ["O", 0.8134, 0.7336, 0.3821], ["O", 0.8067, 0.4198, 0.4073], ["Si", 0.1829, 0.8115, 0.7051], ["Si", 0.3264, 0.0286, 0.8454], ["O", 0.8557, 0.4538, 0.6525], ["O", 0.1356, 0.9058, 0.7326], ["O", 0.2953, 0.7385, 0.5954], ["Hf", 0.9904, 0.9617, 0.2788], ["O", 0.6914, 0.2615, 0.2181], ["Si", 0.2584, 0.0183, 0.5568], ["O", 0.9099, 0.2257, 0.3496], ["Si", 0.5809, 0.0561, 0.8091], ["Si", 0.3567, 0.8825, 0.6204], ["O", 0.939, 0.9952, 0.3629], ["O", 0.9818, 0.0728, 0.6661], ["O", 0.2877, 0.0665, 0.895], ["O", 0.4106, 0.3882, 0.5864], ["O", 0.2084, 0.7331, 0.4014], ["Si", 0.0544, 0.4718, 0.7853], ["O", 0.2381, 0.5447, 0.6549], ["Si", 0.8021, 0.5029, 0.4519], ["Si", 0.8312, 0.0686, 0.6638], ["O", 0.6886, 0.5496, 0.4461], ["Si", 0.6863, 0.2421, 0.5174], ["O", 0.0652, 0.5089, 0.589], ["O", 0.6256, 0.7494, 0.307], ["O", 0.2662, 0.8606, 0.8431], ["O", 0.8083, 0.1602, 0.9156], ["O", 0.1244, 0.6039, 0.8184], ["O", 0.8762, 0.77, 0.2797], ["Si", 0.2225, 0.5772, 0.6013], ["O", 0.1602, 0.1258, 0.4615], ["O", 0.459, 0.9259, 0.353], ["Si", 0.2861, 0.3797, 0.5574], ["O", 0.6033, 0.5892, 0.754], ["O", 0.2498, 0.2497, 0.3141], ["O", 0.89, 0.7022, 0.6406], ["Si", 0.242, 0.0568, 0.7496], ["O", 0.292, 0.8033, 0.7375], ["O", 0.1762, 0.6677, 0.5015], ["Hf", 0.0038, 0.5411, 0.5295], ["O", 0.5801, 0.7057, 0.4103], ["Si", 0.6512, 0.5015, 0.7236], ["Hf", 0.2546, 0.9177, 0.3632], ["O", 0.5972, 0.5259, 0.3586], ["O", 0.0571, 0.6651, 0.6939], ["O", 0.8172, 0.1813, 0.6939], ["O", 0.8134, 0.5839, 0.7216], ["Si", 0.1943, 0.6534, 0.3521], ["O", 0.3794, 0.1196, 0.3535], ["O", 0.1771, 0.5322, 0.7451], ["O", 0.1077, 0.3121, 0.698], ["Hf", 0.1519, 0.7913, 0.464], ["Si", 0.4647, 0.1227, 0.4452], ["O", 0.95, 0.6677, 0.5558], ["O", 0.9538, 0.1714, 0.4432], ["O", 0.4127, 0.6253, 0.7948], ["O", 0.2973, 0.5258, 0.5657], ["O", 0.5846, 0.1377, 0.4096], ["Si", 0.8537, 0.0693, 0.3419], ["Si", 0.5566, 0.8155, 0.6664], ["O", 0.7074, 0.616, 0.5743], ["O", 0.7361, 0.1183, 0.8251], ["Hf", 0.5182, 0.7739, 0.3581], ["Si", 0.9201, 0.2174, 0.4936], ["Hf", 0.8567, 0.2145, 0.77], ["O", 0.1718, 0.9995, 0.3065], ["Hf", 0.8668, 0.3766, 0.3508], ["Hf", 0.6175, 0.3037, 0.2699], ["O", 0.3724, 0.9924, 0.5817], ["Si", 0.9387, 0.8793, 0.3978], ["H", 0.6898, 0.8324, 0.2911], ["H", 0.1001, 0.0168, 0.1926], ["H", 0.7445, 0.2865, 0.1902], ["H", 0.3091, 0.3458, 0.3137], ["H", 0.1704, 0.8024, 0.8485], ["H", 0.8031, 0.1373, 0.8828], ["H", 0.7579, 0.2067, 0.9166], ["H", 0.3513, 0.0861, 0.9197]]}, "structure_after_r2scan": {"lattice_angstrom": [[11.424, 0.0, 0.0], [-5.712, 9.894, 0.0], [0.0, 0.0, 28.884]], "sites_fractional": [["W", 0.1196, 0.5956, 0.053], ["Se", 0.7871, 0.2632, 0.9951], ["Se", 0.7874, 0.2624, 0.11], ["W", 0.2866, 0.9291, 0.0534], ["Se", 0.9529, 0.5959, 0.9953], ["Se", 0.9531, 0.5955, 0.1111], ["W", 0.1194, 0.0961, 0.0534], ["Se", 0.7865, 0.7624, 0.9955], ["Se", 0.7864, 0.7629, 0.1111], ["W", 0.2867, 0.4296, 0.0531], ["Se", 0.9542, 0.0957, 0.9949], ["Se", 0.9529, 0.0965, 0.111], ["W", 0.4532, 0.7623, 0.0533], ["Se", 0.1198, 0.4291, 0.9948], ["Se", 0.1198, 0.429, 0.1107], ["W", 0.4534, 0.2631, 0.0534], ["Se", 0.1191, 0.9289, 0.9957], ["Se", 0.1197, 0.929, 0.1109], ["W", 0.6196, 0.5957, 0.0533], ["Se", 0.2864, 0.2623, 0.9954], ["Se", 0.2867, 0.2632, 0.1111], ["W", 0.7874, 0.93, 0.0531], ["Se", 0.4535, 0.5961, 0.9953], ["Se", 0.4531, 0.5957, 0.1111], ["W", 0.62, 0.0956, 0.0529], ["Se", 0.2867, 0.7628, 0.9954], ["Se", 0.2863, 0.762, 0.111], ["W", 0.7862, 0.4296, 0.0531], ["Se", 0.4534, 0.0962, 0.9958], ["Se", 0.4539, 0.0962, 0.1111], ["W", 0.9527, 0.762, 0.0534], ["Se", 0.6196, 0.4293, 0.9953], ["Se", 0.6198, 0.4294, 0.1113], ["W", 0.9541, 0.2623, 0.0525], ["Se", 0.6196, 0.9285, 0.9953], ["Se", 0.6203, 0.9294, 0.1109], ["O", 0.7036, 0.0123, 0.3626], ["O", 0.506, 0.9142, 0.8081], ["O", 0.9644, 0.113, 0.522], ["O", 0.9022, 0.8857, 0.5796], ["O", 0.4988, 0.9213, 0.6505], ["O", 0.6064, 0.2242, 0.6739], ["Si", 0.4831, 0.6265, 0.7504], ["Hf", 0.3271, 0.7481, 0.7959], ["O", 0.6224, 0.4898, 0.2586], ["O", 0.3727, 0.4986, 0.7191], ["Si", 0.6045, 0.0898, 0.3627], ["O", 0.1667, 0.0454, 0.5956], ["O", 0.0363, 0.3484, 0.8107], ["O", 0.724, 0.9328, 0.6764], ["Hf", 0.5593, 0.5607, 0.6176], ["O", 0.4253, 0.2523, 0.4467], ["O", 0.96, 0.6464, 0.4641], ["O", 0.2586, 0.0826, 0.8076], ["O", 0.1496, 0.2749, 0.5793], ["O", 0.7806, 0.4179, 0.4991], ["O", 0.0577, 0.0237, 0.2158], ["O", 0.5381, 0.7158, 0.6327], ["O", 0.201, 0.1706, 0.7305], ["O", 0.7988, 0.4769, 0.3101], ["O", 0.672, 0.2129, 0.3257], ["O", 0.7698, 0.1742, 0.5025], ["Si", 0.8721, 0.7324, 0.5879], ["O", 0.1823, 0.9221, 0.519], ["Si", 0.0694, 0.1759, 0.7168], ["Si", 0.6701, 0.6369, 0.4042], ["O", 0.5138, 0.7616, 0.7204], ["O", 0.4958, 0.1197, 0.8403], ["O", 0.0109, 0.3838, 0.5077], ["O", 0.3432, 0.9884, 0.4378], ["O", 0.3426, 0.6582, 0.3494], ["O", 0.3162, 0.3744, 0.5043], ["O", 0.9238, 0.9309, 0.4524], ["Si", 0.0107, 0.0856, 0.4699], ["O", 0.3982, 0.1187, 0.7314], ["O", 0.9157, 0.4261, 0.762], ["O", 0.2109, 0.7849, 0.3199], ["Hf", 0.7712, 0.2822, 0.6386], ["Si", 0.5582, 0.2185, 0.7265], ["O", 0.6294, 0.1542, 0.7601], ["Si", 0.3256, 0.1676, 0.3116], ["O", 0.0677, 0.5286, 0.3498], ["Si", 0.9104, 0.6151, 0.6789], ["O", 0.3422, 0.1749, 0.5315], ["Si", 0.2287, 0.4831, 0.7051], ["O", 0.6039, 0.5008, 0.6736], ["O", 0.7089, 0.2793, 0.5741], ["O", 0.5491, 0.1675, 0.497], ["Hf", 0.7329, 0.6163, 0.3048], ["O", 0.8469, 0.1407, 0.6144], ["O", 0.2578, 0.8987, 0.659], ["O", 0.8721, 0.044, 0.2901], ["O", 0.433, 0.2053, 0.2704], ["O", 0.5997, 0.3657, 0.7472], ["O", 0.9512, 0.1213, 0.7541], ["Hf", 0.0171, 0.0821, 0.5932], ["O", 0.0877, 0.8931, 0.3991], ["Si", 0.3173, 0.2406, 0.4863], ["O", 0.8245, 0.748, 0.384], ["O", 0.8186, 0.4359, 0.4094], ["Si", 0.1902, 0.8265, 0.7072], ["Si", 0.3339, 0.0457, 0.8473], ["O", 0.8633, 0.4695, 0.655], ["O", 0.1438, 0.921, 0.7348], ["O", 0.3018, 0.7523, 0.5973], ["Hf", 0.005, 0.9781, 0.2783], ["O", 0.7092, 0.2836, 0.2194], ["Si", 0.2661, 0.032, 0.5591], ["O", 0.9194, 0.2409, 0.3521], ["Si", 0.59, 0.0737, 0.8115], ["Si", 0.3628, 0.896, 0.6227], ["O", 0.9468, 0.0102, 0.3662], ["O", 0.9877, 0.0866, 0.6687], ["O", 0.2931, 0.0814, 0.8964], ["O", 0.4156, 0.3991, 0.5891], ["O", 0.2197, 0.7497, 0.4037], ["Si", 0.0618, 0.4897, 0.788], ["O", 0.2456, 0.5606, 0.6574], ["Si", 0.8119, 0.5188, 0.4537], ["Si", 0.838, 0.084, 0.6666], ["O", 0.6976, 0.5641, 0.4478], ["Si", 0.6961, 0.2574, 0.5194], ["O", 0.0719, 0.5214, 0.5912], ["O", 0.6351, 0.7623, 0.3083], ["O", 0.2745, 0.8778, 0.8437], ["O", 0.9344, 0.2292, 0.902], ["O", 0.1327, 0.6242, 0.8197], ["O", 0.8905, 0.7874, 0.2824], ["Si", 0.2296, 0.5912, 0.6037], ["O", 0.1677, 0.1376, 0.4642], ["O", 0.4688, 0.9423, 0.3551], ["Si", 0.2919, 0.392, 0.56], ["O", 0.6099, 0.6033, 0.757], ["O", 0.2658, 0.2695, 0.3168], ["O", 0.8981, 0.7175, 0.643], ["Si", 0.2505, 0.0725, 0.7516], ["O", 0.3011, 0.8184, 0.7386], ["O", 0.1825, 0.6808, 0.5039], ["Hf", 0.0106, 0.5537, 0.5318], ["O", 0.5909, 0.7213, 0.4106], ["Si", 0.658, 0.5165, 0.726], ["Hf", 0.2642, 0.9342, 0.3653], ["O", 0.6098, 0.5396, 0.3599], ["O", 0.064, 0.6797, 0.6967], ["O", 0.827, 0.1986, 0.6965], ["O", 0.8203, 0.5992, 0.7242], ["Si", 0.2056, 0.67, 0.3545], ["O", 0.3901, 0.1353, 0.3564], ["O", 0.184, 0.5451, 0.7476], ["O", 0.116, 0.3268, 0.6991], ["Hf", 0.161, 0.8057, 0.4661], ["Si", 0.4741, 0.1384, 0.4471], ["O", 0.9542, 0.6779, 0.5582], ["O", 0.9625, 0.1844, 0.446], ["O", 0.4188, 0.6394, 0.7978], ["O", 0.3048, 0.539, 0.5685], ["O", 0.5943, 0.1521, 0.4117], ["Si", 0.8655, 0.085, 0.3432], ["Si", 0.5627, 0.8301, 0.6696], ["O", 0.7126, 0.6297, 0.5771], ["O", 0.7442, 0.1371, 0.8285], ["Hf", 0.5305, 0.7918, 0.3591], ["Si", 0.9277, 0.2295, 0.4962], ["Hf", 0.8648, 0.2311, 0.7735], ["O", 0.1837, 0.0184, 0.3088], ["Hf", 0.8777, 0.393, 0.3526], ["Hf", 0.6322, 0.323, 0.2705], ["O", 0.3805, 0.0065, 0.5838], ["Si", 0.9478, 0.8944, 0.4001], ["H", 0.6943, 0.8412, 0.2897], ["H", 0.0857, 0.0018, 0.1872], ["H", 0.7477, 0.2927, 0.1891], ["H", 0.3238, 0.3657, 0.3141], ["H", 0.1789, 0.8184, 0.8494], ["H", 0.8525, 0.1788, 0.8842], ["H", 0.9986, 0.2805, 0.8781], ["H", 0.3524, 0.0943, 0.922]]}, "definitions": "The barrier for holes is the channel's valence edge less the insulator's, and that for electrons is the insulator's conduction edge less the channel's. By our own rule, the glass's valence edge passes over one filled level for every 20 anions, which in oxides usually puts it 0.2 to 0.7 eV under the highest, and with nitrogen can put it further. Its conduction edge passes over up to as many empty levels that are spread over fewer than ten atoms.", "run_times": ["r²SCAN and HSE06 on the channel in our DFT code, 2 runs (3 to 12 atoms): 24 to 45 s each on 16 vCPUs (AMD EPYC, Intel Xeon).", "melt, quench and vibrations of the glass with PET-MAD, 6 runs (111 atoms): 2,100 to 2,562 s each on 4 vCPUs (AMD EPYC).", "r²SCAN relaxation of the glass in our DFT code, 6 runs (111 atoms): 136 to 384 s each on 16 vCPUs (AMD EPYC, Intel Xeon).", "levels of the glass in our DFT code, once with HSE06 and twice with dielectric-dependent PBE0, 6 runs (111 atoms): 381 to 595 s each on 16 vCPUs (AMD EPYC, Intel Xeon).", "melt and quench of the film with PET-MAD, 16 runs (141 atoms): 845 to 2,476 s each on 4 vCPUs (AMD EPYC, Intel Xeon).", "relaxation of the sheet on the film with PET-MAD and D3, 16 runs (177 atoms): 141 to 790 s each on 4 vCPUs (AMD EPYC, Intel Xeon).", "r²SCAN+rVV10 relaxation of the stack in our DFT code, 16 runs (177 atoms): 93 to 211 s each on 16 vCPUs (AMD EPYC)."]}